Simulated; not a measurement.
{"formula": "RbPt3AlO8", "space_group": "Cm", "property": "refractive index and optical absorption", "method": {"name": "r²SCAN by independent particles, moved to HSE06's gap, without excitons, local fields, phonons or spin–orbit coupling", "program": "dft", "known_error": "In our tests on 54 crystals with direct gaps over 1.2 eV, it missed the refractive index measured below the gap by 3% on average, while Abbe numbers were about a quarter too high, and absorption near the edge was often only half the measured."}, "notes": ["If p, d or f levels of Pt form a band edge, spin–orbit coupling mixes them, which can brighten a weak or forbidden transition, though not one that parity forbids.", "If this gap lies between the filled and the empty d levels of Pt, excitations within that shell can absorb light far below it.", "The onsets share the error of HSE06's gap. We have no test on such crystals, and in our tests on nine compounds of Pd, Pt or Ir without moments, none an oxide, fluoride or chloride, HSE06 missed the measured gap by 0.3 eV on average, either way.", "Coordinates of k are in the reciprocal axes of the conventional cell.", "The remaining notes are on the crystal's structure and ground state.", "In our tests on compounds of Rh, Ir, Pd, Pt or Au with oxygen or a halogen, the gap in r²SCAN was typically 30 to 50% narrower than HSE06's, which may itself be too wide."], "caution": "The crystal's structure or ground state is in some doubt; see the notes after the results.", "structure": {"cell": {"a": 14.363, "b": 3.083, "c": 9.697, "beta": 133.94}, "sites": [["Rb", "2a", 0, 0, 0], ["Pt", "2a", 0.1344, 0, 0.8032], ["Pt", "2a", 0.6634, 0, 0.5027], ["Pt", "2a", 0.8497, 0, 0.1772], ["Al", "2a", 0.3357, 0, 0.485], ["O", "2a", 0.0415, 0, 0.3468], ["O", "2a", 0.2899, 0, 0.6359], ["O", "2a", 0.345, 0, 0.3026], ["O", "2a", 0.3358, 0, 0.0247], ["O", "2a", 0.6535, 0, 0.9598], ["O", "2a", 0.6151, 0, 0.6555], ["O", "2a", 0.7131, 0, 0.3558], ["O", "2a", 0.9437, 0, 0.6206]], "relaxed_in": "r²SCAN", "starting_structure": "a guess, made by putting other elements into another crystal's structure, and relaxing or resizing it with learned potentials"}, "values": {"refractive_index_at_long_wavelengths": 2.38, "electronic_permittivity": 5.69, "refractive_index_at_589_nm": 2.51, "refractive_index_at_589_nm_by_polarisation": {"at 4° from c": 2.37, "nearly perpendicular to the bc plane": 2.56, "along b": 2.58}, "birefringence_at_long_wavelengths": 0.187, "birefringence_at_589_nm": 0.21, "abbe_number": 13, "onset_of_direct_absorption_at_1_per_μm_eV": 3.0, "onset_above_band_gap_eV": 0.13, "onset_of_direct_absorption_at_10_per_μm_eV": 3.44, "direct_absorption_at_589_nm_per_μm": 0, "efficiency_of_an_ideal_solar_cell_0.5_μm_thick_by_direct_absorption_percent": 4.3}, "ground_state": {"method": "r²SCAN", "program": "dft", "energy_above_hull_meV_per_atom": 0, "magnetic_order": "none"}, "notes_on_the_results": {"notes": ["Every transition is moved up by 1.29 eV, which makes the least direct gap 3.00 eV, as in HSE06. The band gap in HSE06 is 2.87 eV, and without phonons nothing is absorbed between the two.", "The transition across r²SCAN's least direct gap, at the zone-boundary point k = (1, 0, 0), is weak: its Kane energy 2|p|²/m is 0.27 eV, as a mean over polarisations. The first transition at that point whose mean Kane energy is 1 eV or more lies 2.80 eV higher.", "The polarisations' onsets lie close together: their spread, from where one reaches 1 per μm to where all do, is 0.04 eV.", "Up to 10 eV, the mean ε₂, smoothed by 0.1 eV, has peaks of 7.2 at 5.7 eV and 7.0 at 6.8 eV.", "Sunlight (AM1.5G) offers 2.6 mA/cm² above the band gap of 2.87 eV, of which a film 500 nm thick on a mirror, with no reflection at its front, absorbs 1.8 by direct transitions. With only the radiative loss of a perfect absorber with that gap, a film's efficiency would be 4.3%.", "The remaining notes are on the crystal's structure and ground state.", "The crystal's relaxation moved far from the starting structure."]}, "run_times": {"this_property": ["HSE06 single point with band energies (13 atoms, 81 k-points, bands at 9 k-points): 40 s on 16 vCPUs (Intel Xeon).", "r²SCAN single point with independent-particle optics (13 atoms, 120 k-points, 60-point k-mesh for the optics, 108 bands, k·p interpolation between the k-points): 89 s on 4 vCPUs (Intel Xeon).", "r²SCAN single point with independent-particle optics (13 atoms, 120 k-points, 1 k-point for the optics, 34 empty bands): 42 s on 4 vCPUs (Intel Xeon).", "Together these used 19 vCPU-minutes."]}}